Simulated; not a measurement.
{"formula": "Sc3CuAu2Zn3", "space_group": "P-62m", "property": "plasma frequency and Fermi velocity", "method": {"name": "r²SCAN", "program": "The DFT code and BoltzTraP2 26.3.1", "known_error": "In our tests on 28 metals, its plasma frequencies missed the measured ones by 13% in the median and were mostly too high, most of all in the magnets Fe and FeSn, at 1.7 and 2.6 times the measured."}, "notes": ["BoltzTraP2 interpolated the bands from 273 irreducible k-points. The sums over the Fermi surface are at 300 K, without spin–orbit coupling. The plasma frequency is Drude's, unscreened. All electrons are taken to have one mean free path λ, which isn't calculated. Correlations that make electrons heavier are left out."], "values": {"plasma_frequency_eV": 4.72, "rms_fermi_velocity_1e5_m_per_s": 5.03, "resistivity_times_mean_free_path_1e-16_ohm_m2": 12.0, "lowest_plasma_frequency_eV": 4.0, "highest_plasma_frequency_eV": 5.9, "resistivity_times_mean_free_path_along_best_axis_1e-16_ohm_m2": 7.56, "resistivity_times_mean_free_path_along_worst_axis_1e-16_ohm_m2": 17.1}, "structure": {"cell": {"a": 7.077, "c": 3.611}, "sites": [["Sc", "3f", 0.4012, 0, 0], ["Cu", "1a", 0, 0, 0], ["Au", "2d", "1/3", "2/3", 0.5], ["Zn", "3g", 0.7572, 0, 0.5]], "relaxed_in": "r²SCAN", "starting_structure": "a calculated one from the Open Quantum Materials Database"}, "ground_state": {"method": "r²SCAN", "program": "dft", "energy_above_hull_meV_per_atom": 0, "magnetic_order": "none"}, "notes_on_the_results": {"notes": ["The plasma frequency is 4.00 eV in the ab plane and 5.90 along c, with a root mean square of 4.72. On their own k-mesh, these sums have 0.59 states per eV and atom at the Fermi level.", "The resistivity times λ is 17.1 × 10⁻¹⁶ Ω m² in the ab plane and 7.56 along c, with a harmonic mean of 12.0."]}, "run_times": {"this_property": ["r²SCAN single point with band energies (9 atoms, 396 k-points, bands at 56 k-points): 23 s on 4 vCPUs (AMD EPYC).", "r²SCAN single point with band energies, 4 runs (9 atoms, 396 k-points): from 12 s (bands at 140 k-points) to 22 s (bands at 320 k-points) on 16 vCPUs (AMD EPYC), summing to 69 s.", "BoltzTraP2, band interpolation and Boltzmann transport, 3 runs (9 atoms, 6 bands): from 6 s (56 irreducible k-points) to 10 s (273 irreducible k-points) on 4 vCPUs (AMD EPYC), summing to 24 s.", "Together these used 22 vCPU-minutes."]}}